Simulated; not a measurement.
{"property": "migration barrier of a dopant or an impurity", "host": "GeO2", "host_structure": "rutile", "guest": "C", "defect": "interstitial C", "charge": 2, "unpaired_electrons": 0, "choice_of_charge": "A rough first look in r²SCAN tried the charges +4, +2, 0 and −2, and set aside −2, for which it had no lowest form that held its carriers. This one was taken as the lowest of the rest over part of the gap. It needn't be the stable one at a given Fermi level.", "definition": "The highest point of the lowest path that was found on which the guest can travel without end in at least one direction, counted from the defect's lowest form (a form is a relaxed local minimum), at a fixed charge and spin. As for diffusion in equilibrium, the path needn't pass through that form, though a guest that starts there has to get out of it first. The guest may take a host atom's site while that atom stays beside it (within 3.3 Å for the lowest form, unless the path has a lower one, and about 4.7 Å on the way, or 0.3 Å more in the larger cell). It leaves out the energy to form the defect, and any trapping at others.", "method": "Plane-wave PAW DFT in our DFT code, on the host's r²SCAN lattice, with the supercell fixed and all atoms free. Forms were relaxed from many starts and joined by climbing-image elastic bands, in r²SCAN at 420 eV, in 96 sites with one mean-value k-point. The search then went on from its low forms and hops in 288 sites with one mean-value k-point. In all it took 87 relaxations and 65 bands in r²SCAN. r²SCAN's barrier is from single points on the deciding structures, at 520 eV with 2×2×2 k-points. HSE06's adds to each of those the change from r²SCAN to HSE06 in the 96-site cell, where both relaxed the forms and the bands. HSE06 had no search of its own. The barrier has no spin polarisation. Single points at 420 eV, with the searches' k-points, then tested the lowest form and the highest saddle against r²SCAN's triplet and, if that lay under 2.5 eV above, against a start with opposite spins. Warnings about magnetism can come from those. A charged cell has a uniform background, and no correction, which would nearly cancel in a barrier. There is no zero-point, thermal, spin–orbit or added dispersion term.", "known_errors": "Against measured barriers of interstitials, r²SCAN missed 13 in covalent semiconductors, mostly silicon, by 0.11 eV on average (at worst 0.75 too low); 5 of H, Li and He in TiO₂, SnO₂ and In₂O₃ by 0.42 eV on average (at worst 1.15 too low); and 10 loosely measured ones, most in nitrides, by 0.43 eV on average (at worst 1.15 too low). HSE06 did about as well. None was of a halogen or in HfO₂, ZrO₂ or Al₂O₃, and a measured barrier can include trapping or be along a harder direction. The search can miss a lower form or path. A second one, with other random starts and twice the effort, moved 3 of 97 barriers by over 0.1 eV. VASP, on the same structures, came within 0.02 eV of 18 r²SCAN barriers of closed-shell defects in hosts with a gap, on average, and 0.11 at worst.", "migration_barrier_eV": {"r2SCAN": 3.16, "HSE06": 3.3}, "r2SCAN_barrier_is_for_travel": "in all three dimensions", "directions": {"about": "These are r²SCAN's as relaxed, and those by extent count from form A. Directions and planes are in the conventional cell, and stand for their equivalents, which together may span more dimensions than one path does. All but the lowest had a lighter search, and so are upper bounds.", "r2SCAN_barriers_by_extent_of_travel_eV": {"in all three dimensions": 3.16}}, "path": {"about": "Structures and energies here are r²SCAN's as relaxed, before the final single points, and energies count from form A. A letter stands for all of a form's copies by symmetry, and a hop may be taken either way. Up to five of the lowest forms are listed, with those on the path. Other atoms than those named may lie well off their sites.", "forms": {"A": {"r2SCAN_energy_eV": 0.0, "is": "C 0.8 Å from a site of Ge, with a displaced Ge atom 1.9 Å from it. Nearest to the guest are 3 O at 1.42 to 1.44 Å and 1 Ge at 1.89 Å."}, "B": {"r2SCAN_energy_eV": 0.97, "is": "C between the sites. Nearest to the guest are 3 O at 1.35 to 1.42 Å and 1 Ge at 1.79 Å."}, "C": {"r2SCAN_energy_eV": 1.34, "is": "C between the sites. Nearest to the guest are 3 O at 1.38 to 1.47 Å and 1 Ge at 1.88 Å."}, "D": {"r2SCAN_energy_eV": 1.64, "is": "C 0.9 Å from a site of O. Nearest to the guest are 2 O at 1.25 to 1.32 Å and 1 Ge at 1.88 Å."}, "E": {"r2SCAN_energy_eV": 2.39, "is": "C between the sites. Nearest to the guest are 3 O at 1.37 to 1.51 Å and 1 Ge at 2.05 Å."}}, "hops": [{"hop": 1, "between": ["A", "C"], "largest_moves": "Ge by 0.9 Å and C by 0.8 Å", "r2SCAN_energies_along_it_eV": [0.0, 0.72, 1.32, 1.56, 1.34]}, {"hop": 2, "between": ["D", "C"], "largest_moves": "C by 0.5 Å and O by 0.5 Å", "r2SCAN_energies_along_it_eV": [1.64, 1.72, 1.74, 1.51, 1.34]}, {"hop": 3, "between": ["D", "D"], "largest_moves": "C by 1.5 Å", "r2SCAN_energies_along_it_eV": [1.64, 2.37, 3.16, 3.11, 2.61, 2.42, 2.0, 1.64], "is_the_highest": true}], "a_sequence_of_hops_that_repeats": [1, 2, 3, 2, 1], "at_the_highest_saddle": "Nearest to the guest are 2 O at 1.33 to 1.35 Å."}, "r2SCAN_as_relaxed_by_sites_in_the_supercell_eV": {"96": 3.22, "288": 3.16, "96, for the larger cell's form and saddle": 3.22}, "structures": {"about": "The cells are the host's r²SCAN ones. The atoms are those within 4.5 Å of the guest, in Å from it, as r²SCAN relaxed them. The saddle needn't lie beside the lowest form.", "space_group": "P4_2/mnm (136)", "conventional_cell_ang": [[4.41, 0.0, 0.0], [0.0, 4.41, 0.0], [0.0, 0.0, 2.87]], "supercell_ang": [[8.821, 8.821, 8.609], [8.821, -8.821, -8.609], [-8.821, 8.821, -8.609]], "lowest_form": ["C 0.00 0.00 0.00", "O 0.68 0.22 -1.22", "O 0.68 0.22 1.22", "O -1.26 0.69 0.00", "Ge -0.34 -1.86 0.00", "O -1.03 -1.77 -1.63", "O -1.03 -1.77 1.63", "O 1.37 -2.27 0.00", "O 1.33 2.38 0.00", "Ge -0.09 -0.80 -2.88", "Ge -0.09 -0.80 2.88", "Ge 2.18 1.50 -1.42", "Ge 2.18 1.50 1.42", "O 3.00 0.59 0.00", "Ge -2.27 1.47 -1.46", "Ge -2.27 1.47 1.46", "O -1.39 0.57 -2.85", "O -1.39 0.57 2.85", "O -0.92 2.80 -1.44", "O -0.92 2.80 1.44", "Ge -0.06 3.68 0.00", "O 1.30 -2.10 -2.81", "O 1.30 -2.10 2.82", "O -3.12 -2.16 0.00", "O -3.56 0.05 -1.43", "O -3.56 0.05 1.43", "O -3.10 2.25 0.00", "O -1.27 -3.65 0.00", "O 1.28 2.28 -2.86", "O 1.28 2.28 2.86", "Ge 2.24 -3.06 -1.46", "Ge 2.24 -3.06 1.46", "O 2.94 0.54 -2.83", "O 2.94 0.54 2.83", "O 3.50 -1.66 -1.42", "O 3.50 -1.66 1.42", "Ge -2.42 -3.07 -1.52", "Ge -2.42 -3.07 1.52", "O 0.78 0.06 -4.28", "O 0.78 0.06 4.28", "Ge 4.36 -0.78 0.00"], "highest_saddle": ["C 0.00 0.00 0.00", "O 0.71 1.01 -0.48", "O 0.83 -0.84 0.64", "O -1.81 0.87 1.08", "O -1.32 -1.80 -0.52", "Ge 2.30 -0.24 -0.59", "O 1.14 -1.06 -1.90", "Ge -2.43 -0.19 -0.45", "Ge -0.41 2.19 1.09", "O -1.61 0.67 -1.91", "O 0.56 1.17 2.37", "Ge -0.42 -2.57 0.94", "Ge -0.33 2.06 -1.98", "O -1.12 -1.54 2.34", "O 2.83 0.61 0.95", "O -1.10 2.82 -0.47", "Ge -0.28 -2.47 -1.93", "Ge 2.01 -0.10 2.46", "O 0.60 -3.26 -0.46", "Ge -2.53 -0.18 2.43", "O 2.87 0.67 -1.99", "O 0.58 1.14 -3.34", "O -3.32 -1.05 0.97", "O 1.06 3.32 0.96", "O 3.34 -1.65 -0.47", "O -1.11 -1.56 -3.33", "Ge 1.91 -0.24 -3.38", "O 1.08 3.30 -1.89", "O -3.34 -1.03 -1.90", "O 0.60 -3.21 2.34", "O -3.83 1.14 -0.47", "O -1.14 2.95 2.51", "O 1.07 -1.01 3.78", "Ge -2.49 -0.22 -3.34", "O -1.62 0.65 3.84", "O 3.22 -1.56 2.34", "O -1.66 -3.87 0.97", "O 3.28 2.83 -0.48", "Ge -0.27 1.99 3.88", "Ge -0.28 -2.40 3.80"]}, "warnings_in_any_run_including_those_set_aside": {"cutoff_below_recommended": "The cutoff of 420 eV is below the recommended 500 eV.", "lost_moment": "An atom or the cell lost its initial magnetic moment.", "changed_spin": "The magnetic moment of an atom or the cell changed by 0.1 Bohr magnetons between two SCF runs.", "neb_end_point": "The first end point is at least 0.715 eV higher than another geometry on the same side of the energy maximum, so the barrier from this end point is underestimated."}, "run_times": ["a first look at one charge, with several r²SCAN relaxations side by side, in our DFT code (97 atoms): 331 s on 16 vCPUs (AMD EPYC).", "a stretch of the search, which is many r²SCAN relaxations and elastic bands, in our DFT code, 4 runs (97 to 289 atoms): 1,409 to 8,288 s each on 16 vCPUs (AMD EPYC, Intel Xeon).", "r²SCAN single point, in our DFT code, 2 runs (97 atoms): 21 to 29 s each on 16 vCPUs (AMD EPYC).", "r²SCAN single point, at the higher cutoff and on the finer mesh, in our DFT code, 3 runs (289 atoms): 319 to 370 s each on 16 vCPUs (AMD EPYC).", "relaxations in r²SCAN and then in HSE06, in our DFT code (97 atoms): 94 s on 16 vCPUs (AMD EPYC).", "elastic bands in r²SCAN and then in HSE06, with their ends' relaxations, in our DFT code, 2 runs (97 atoms): 642 to 982 s each on 16 vCPUs (AMD EPYC).", "HSE06 single point, in our DFT code (97 atoms): 56 s on 16 vCPUs (AMD EPYC).", "r²SCAN single points that test a closed shell against spin-polarised states, in our DFT code (289 atoms): 570 s on 16 vCPUs (AMD EPYC).", "r²SCAN and HSE06 single points that test a closed shell against spin-polarised states, in our DFT code, 2 runs (97 atoms): 248 to 308 s each on 16 vCPUs (AMD EPYC)."]}